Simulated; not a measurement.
{"material": "amorphous Si₀.₆Hf₀.₄O₂ on Ge", "family": "amorphous insulators on silicon, germanium and other cubic channels", "design": {"channel": "Ge", "host": "Si", "guest": "Hf", "share": 0.4, "nitrogen": 0}, "what": "one cell of amorphous Si₀.₆Hf₀.₄O₂", "formula": "Hf14O70Si21", "method": "Quenched from the melt with the learned potential PET-MAD, which also gave the vibrations, and relaxed with its cell in r²SCAN (our DFT code). The gap with vibrations is from one snapshot, so its difference from the gap at rest is noisy. A gap is at Γ. It passes over one filled level for every 20 anions, and up to as many empty ones that are spread over fewer than ten atoms. The optical permittivity is from r²SCAN in VASP.", "check_against_measurements": {"summary": "This method failed its check, against internal photoemission from one group on 12 channels and photoemission from seven groups on silicon. Between channels, a change in the insulator's conduction edge over the channel's valence edge was 0.68 eV off (root mean square), where 0.5 was allowed and predicting no change gives 0.70. A change of insulator was 0.69 eV off for electrons, against 0.64, and 0.87 for holes, against 0.92. Without silica, both were about twice as far off as predicting no change. Against internal photoemission, the conduction edges of insulators other than silica lay 0.5 eV too low on silicon, on average, and 0.5 eV too high on germanium. Barriers for holes were 0.7 eV too high on average, and Al₂O₃'s and HfO₂'s on silicon 0.9 to 2.3 eV too high. Nine of the alloy channels weren't compared, SiGe among them. The channel's gap, which the barrier for electrons subtracts, is unchecked, as are the density, the permittivity and the bonds.", "properties": {}}, "caveats": ["By our own rule, a cell is partly crystallised if its cations' strongest Bragg peak is over half a perfect crystal's. Glassy ones have 0.15 to 0.4 of it, and some lie between.", "The hybrid's gaps of these glasses can miss those of real films by about 2 eV either way. Silica's is 9.9 eV against a measured 8.9 (Afanas'ev and Stesmans, 2000)."], "quench_ps": 13.8, "partly_crystallised": false, "density_g_cm3": 4.402, "optical_permittivity_zz": 2.641, "gap_ev": {"r2scan": 5.438, "hse06": 6.586, "dielectric_dependent_pbe0": 8.659, "dielectric_dependent_pbe0_with_vibrations": 7.984}, "cations": {"Hf": {"anions_around": 5.929, "median_bond_angstrom": 2.085}, "Si": {"anions_around": 4.0, "median_bond_angstrom": 1.623}}, "largest_force_left_ev_angstrom": 0.046, "structure_from_learned_potential": {"lattice_angstrom": [[11.784, 0.0, 0.0], [0.0, 11.784, 0.0], [0.0, 0.0, 11.784]], "sites_fractional": [["O", 0.181, 0.4983, 0.3501], ["Hf", 0.3241, 0.4976, 0.9725], ["Si", 0.389, 0.0415, 0.3487], ["O", 0.4111, 0.435, 0.1377], ["Hf", 0.3139, 0.8374, 0.5214], ["Hf", 0.1623, 0.3191, 0.6896], ["O", 0.0126, 0.943, 0.8867], ["O", 0.3658, 0.1732, 0.0342], ["O", 0.565, 0.1506, 0.9459], ["O", 0.224, 0.3547, 0.0603], ["O", 0.7162, 0.2188, 0.3004], ["O", 0.6734, 0.9024, 0.9622], ["O", 0.7612, 0.1712, 0.7862], ["Si", 0.6047, 0.295, 0.3229], ["O", 0.0066, 0.8007, 0.7162], ["Si", 0.0251, 0.9323, 0.7514], ["Hf", 0.0765, 0.6913, 0.6156], ["Si", 0.1054, 0.3273, 0.9932], ["Hf", 0.8268, 0.6118, 0.7864], ["Hf", 0.4721, 0.2481, 0.8205], ["O", 0.8937, 0.1405, 0.1973], ["O", 0.9075, 0.4149, 0.5074], ["O", 0.374, 0.3626, 0.872], ["O", 0.4689, 0.5767, 0.9942], ["O", 0.5126, 0.2472, 0.2242], ["Hf", 0.3369, 0.2846, 0.1742], ["Si", 0.741, 0.3077, 0.8021], ["O", 0.9309, 0.0065, 0.6843], ["O", 0.359, 0.9668, 0.6439], ["Si", 0.4969, 0.1927, 0.5436], ["O", 0.2088, 0.0077, 0.9737], ["O", 0.5634, 0.2714, 0.4541], ["O", 0.9478, 0.592, 0.8936], ["O", 0.7606, 0.7602, 0.8046], ["O", 0.8169, 0.3805, 0.7098], ["Si", 0.7662, 0.1091, 0.2372], ["O", 0.1289, 0.8052, 0.0169], ["Si", 0.1315, 0.694, 0.0969], ["Si", 0.2699, 0.0444, 0.7208], ["O", 0.1453, 0.7879, 0.4874], ["O", 0.0085, 0.2825, 0.6539], ["O", 0.4133, 0.1171, 0.4617], ["O", 0.5628, 0.6051, 0.1974], ["Si", 0.2535, 0.3984, 0.4112], ["Si", 0.0948, 0.9343, 0.9965], ["O", 0.2623, 0.2976, 0.3203], ["O", 0.5412, 0.6037, 0.4724], ["O", 0.2079, 0.3612, 0.5331], ["O", 0.0194, 0.616, 0.4599], ["Si", 0.9516, 0.5441, 0.0242], ["O", 0.868, 0.1014, 0.9826], ["O", 0.0036, 0.6403, 0.1053], ["O", 0.6823, 0.0807, 0.1254], ["O", 0.328, 0.6747, 0.4408], ["O", 0.4283, 0.9717, 0.0333], ["Si", 0.7301, 0.4536, 0.9863], ["O", 0.5141, 0.995, 0.2956], ["Hf", 0.6468, 0.5935, 0.3442], ["Si", 0.9611, 0.1155, 0.0804], ["O", 0.2245, 0.1655, 0.6828], ["O", 0.3503, 0.106, 0.2336], ["O", 0.9041, 0.6044, 0.6295], ["Si", 0.2803, 0.6056, 0.7047], ["O", 0.0195, 0.4274, 0.0276], ["O", 0.1316, 0.3313, 0.859], ["O", 0.6703, 0.7638, 0.3301], ["O", 0.6334, 0.4253, 0.3148], ["O", 0.1566, 0.5469, 0.6697], ["O", 0.8199, 0.2083, 0.5617], ["O", 0.3831, 0.5603, 0.6254], ["Hf", 0.507, 0.0882, 0.1291], ["Si", 0.5214, 0.5168, 0.1051], ["Si", 0.9005, 0.5513, 0.4976], ["O", 0.6203, 0.4293, 0.0614], ["O", 0.1594, 0.7364, 0.2245], ["O", 0.5844, 0.1037, 0.6102], ["O", 0.6987, 0.932, 0.5525], ["O", 0.6093, 0.334, 0.7864], ["O", 0.2514, 0.7365, 0.6641], ["O", 0.4347, 0.2484, 0.6515], ["O", 0.7593, 0.002, 0.3211], ["O", 0.4912, 0.855, 0.5065], ["O", 0.5464, 0.8252, 0.7713], ["Si", 0.888, 0.3192, 0.6034], ["Hf", 0.7805, 0.0661, 0.6415], ["Hf", 0.7134, 0.0678, 0.9369], ["Si", 0.6651, 0.8515, 0.8363], ["O", 0.8235, 0.5159, 0.066], ["O", 0.6909, 0.9767, 0.7703], ["O", 0.7122, 0.5314, 0.8733], ["O", 0.2998, 0.5885, 0.8344], ["O", 0.7789, 0.3347, 0.9328], ["O", 0.0544, 0.2103, 0.0451], ["Hf", 0.6399, 0.9062, 0.3888], ["Hf", 0.1641, 0.6599, 0.3667], ["O", 0.7991, 0.5883, 0.4207], ["O", 0.3055, 0.9412, 0.3907], ["Hf", 0.5424, 0.936, 0.6442], ["O", 0.0285, 0.9958, 0.0988], ["Si", 0.3363, 0.0511, 0.9718], ["Si", 0.4129, 0.5698, 0.4913], ["O", 0.1589, 0.9638, 0.7268], ["O", 0.3561, 0.0748, 0.8323], ["O", 0.3806, 0.4541, 0.4269], ["O", 0.2166, 0.5992, 0.055]]}, "structure_after_r2scan": {"lattice_angstrom": [[11.901, -0.381, -0.19], [-0.381, 11.952, 0.164], [-0.19, 0.164, 11.178]], "sites_fractional": [["O", 0.1762, 0.4747, 0.3517], ["Hf", 0.3061, 0.4837, 0.9493], ["Si", 0.387, 0.0393, 0.3418], ["O", 0.4173, 0.4327, 0.1129], ["Hf", 0.3052, 0.8383, 0.5168], ["Hf", 0.1837, 0.3113, 0.7132], ["O", 0.0048, 0.9374, 0.8999], ["O", 0.3736, 0.1822, 0.0179], ["O", 0.5723, 0.1481, 0.9531], ["O", 0.223, 0.3574, 0.0661], ["O", 0.7284, 0.2486, 0.3015], ["O", 0.6782, 0.9133, 0.9904], ["O", 0.7625, 0.172, 0.7862], ["Si", 0.6122, 0.3093, 0.3222], ["O", 0.9873, 0.7922, 0.7241], ["Si", 0.0135, 0.925, 0.7578], ["Hf", 0.0651, 0.706, 0.5982], ["Si", 0.0979, 0.3113, 0.0131], ["Hf", 0.853, 0.6516, 0.7899], ["Hf", 0.4671, 0.2434, 0.8298], ["O", 0.8965, 0.1258, 0.2374], ["O", 0.9017, 0.422, 0.4906], ["O", 0.3475, 0.3461, 0.841], ["O", 0.4532, 0.5666, 0.9477], ["O", 0.5203, 0.2516, 0.2204], ["Hf", 0.3458, 0.284, 0.1739], ["Si", 0.7409, 0.3059, 0.794], ["O", 0.9231, 0.998, 0.6856], ["O", 0.3481, 0.9619, 0.6439], ["Si", 0.5062, 0.1835, 0.5428], ["O", 0.1978, 0.0163, 0.9962], ["O", 0.5708, 0.2757, 0.4583], ["O", 0.9677, 0.6025, 0.9034], ["O", 0.7678, 0.7767, 0.8354], ["O", 0.8184, 0.372, 0.6962], ["Si", 0.765, 0.1255, 0.2681], ["O", 0.1225, 0.8063, 0.0361], ["Si", 0.1529, 0.6852, 0.0934], ["Si", 0.2597, 0.0363, 0.7159], ["O", 0.1405, 0.7924, 0.4709], ["O", 0.028, 0.3184, 0.6505], ["O", 0.4168, 0.1129, 0.4578], ["O", 0.5632, 0.6155, 0.1603], ["Si", 0.2671, 0.3964, 0.4193], ["Si", 0.087, 0.9325, 0.0182], ["O", 0.2857, 0.2964, 0.3303], ["O", 0.5414, 0.6299, 0.4629], ["O", 0.2435, 0.3623, 0.5551], ["O", 0.998, 0.63, 0.4311], ["Si", 0.9658, 0.5337, 0.032], ["O", 0.8774, 0.1075, 0.0041], ["O", 0.0341, 0.613, 0.1285], ["O", 0.6873, 0.0897, 0.1463], ["O", 0.3243, 0.6822, 0.4397], ["O", 0.4181, 0.9774, 0.0444], ["Si", 0.7412, 0.4608, 0.973], ["O", 0.5084, 0.9958, 0.2941], ["Hf", 0.6375, 0.6106, 0.3255], ["Si", 0.9639, 0.1065, 0.117], ["O", 0.2152, 0.1546, 0.6775], ["O", 0.3505, 0.1108, 0.2241], ["O", 0.9032, 0.6085, 0.6226], ["Si", 0.2575, 0.5941, 0.6727], ["O", 0.0178, 0.4138, 0.0247], ["O", 0.116, 0.2834, 0.8776], ["O", 0.6692, 0.7812, 0.3169], ["O", 0.6226, 0.4408, 0.3076], ["O", 0.1554, 0.5697, 0.5717], ["O", 0.8463, 0.2039, 0.5572], ["O", 0.3849, 0.5799, 0.6305], ["Hf", 0.5146, 0.0965, 0.1276], ["Si", 0.5202, 0.5228, 0.0679], ["Si", 0.8892, 0.555, 0.4844], ["O", 0.6202, 0.4448, 0.0312], ["O", 0.2115, 0.7067, 0.2225], ["O", 0.5956, 0.0958, 0.6023], ["O", 0.6876, 0.9143, 0.5718], ["O", 0.6083, 0.3258, 0.7836], ["O", 0.2345, 0.7293, 0.6798], ["O", 0.441, 0.2188, 0.6576], ["O", 0.7375, 0.0358, 0.3755], ["O", 0.4816, 0.8582, 0.51], ["O", 0.5496, 0.8231, 0.7946], ["Si", 0.9025, 0.3253, 0.5971], ["Hf", 0.7805, 0.0665, 0.6356], ["Hf", 0.7223, 0.0757, 0.9495], ["Si", 0.6702, 0.8573, 0.861], ["O", 0.8351, 0.5115, 0.0695], ["O", 0.6928, 0.9809, 0.7848], ["O", 0.7417, 0.542, 0.8541], ["O", 0.2266, 0.5091, 0.7824], ["O", 0.7792, 0.3392, 0.931], ["O", 0.0613, 0.2063, 0.1008], ["Hf", 0.6252, 0.9043, 0.3983], ["Hf", 0.1596, 0.6321, 0.3688], ["O", 0.7815, 0.5924, 0.4137], ["O", 0.298, 0.9398, 0.3783], ["Hf", 0.5402, 0.9326, 0.6592], ["O", 0.0222, 0.9861, 0.1257], ["Si", 0.327, 0.0526, 0.9797], ["Si", 0.4156, 0.5892, 0.4892], ["O", 0.1471, 0.9512, 0.7263], ["O", 0.3458, 0.065, 0.8344], ["O", 0.3859, 0.4745, 0.421], ["O", 0.2211, 0.6089, 0.0095]]}, "run_times": ["r²SCAN and HSE06 on the channel's crystal in our DFT code (8 atoms): 44 s on 16 vCPUs (Intel Xeon).", "melt, quench and vibrations of the glass with PET-MAD, 6 runs (105 atoms): 2,410 to 2,754 s each on 4 vCPUs (AMD EPYC).", "r²SCAN relaxation of the glass in our DFT code, 6 runs (105 atoms): 123 to 707 s each on 16 vCPUs (AMD EPYC, Intel Xeon).", "levels of the glass in our DFT code, once with HSE06 and twice with dielectric-dependent PBE0, 6 runs (105 atoms): 325 to 522 s each on 16 vCPUs (AMD EPYC).", "melt and quench of the insulator on the channel with PET-MAD, 10 runs (239 atoms): 685 to 4,599 s each on 16 vCPUs (AMD EPYC, Intel Xeon).", "r²SCAN relaxation of the stack in our DFT code, 10 runs (239 atoms): 248 to 460 s each on 16 vCPUs (AMD EPYC, Intel Xeon)."]}